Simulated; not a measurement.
{"formula": "V2W4Al3C3", "space_group": "C2/c", "property": "relaxed structure and formation energy", "method": {"name": "r²SCAN", "program": "our DFT code", "known_error": "On alloys and other crystals with few anions or none in our tests, it missed measured formation enthalpies by 0.05 eV per atom and volumes by 1.5% on average. Its competing phases and elements may have used any of our builds. Put on one zero, their energies agreed within 0.13 meV per atom in nine of ten, but about one magnetic run in fifty ended in another state."}, "notes": ["A learned potential took the relaxation's first steps, and DFT finished it. No distortion of lower symmetry was looked for, except any that an order of spins or orbitals brings, so the crystal may be unstable against one.", "The values with spin–orbit coupling rest on a further run, with no atom moved. All the others leave it out. In our tests on six compounds, our DFT code and VASP differed by 0.01 eV per atom on average in the coupling's effect on the formation energy.", "The hull is built from a list of measured and predicted phases of these elements, in the same method. Most of those were relaxed by a learned potential and then loosely by DFT, which in a few left the potential's cell as it was.", "In our tests the cohesive energies of 22 transition metals missed by 0.4 eV per atom on average, and a compound carries its elements' errors in proportion.", "The states at the Fermi level are averaged over about 0.1 eV.", "A label such as W1 counts that element's sites, in the structure's order.", "The formation energy is relative to bcc V, bcc W, fcc Al and graphite.", "Our list of phases has no other structure of this formula, so none was compared."], "values": {"formation_energy_eV_per_atom": -0.21, "energy_above_hull_meV_per_atom": 102, "cohesive_energy_eV_per_atom": 6.45, "band_gap_eV": 0.0, "states_at_fermi_level_per_eV_per_atom": 0.65, "unenhanced_sommerfeld_coefficient_mJ_per_K2_per_mol_of_atoms": 1.54, "density_g_per_cm3": 10.36, "volume_Å3_per_atom": 12.75, "magnetic_order": "none", "formation_energy_with_spin_orbit_eV_per_atom": -0.196, "band_gap_with_spin_orbit_eV": 0.0, "states_at_fermi_level_with_spin_orbit_per_eV_per_atom": 0.59, "dimensions_of_bonding": 3, "is_polar": false, "nearest_neighbours_Å": {"V–C": 2.03, "W–C": 2.09, "W–Al": 2.75}, "neighbours": {"V": "3 C (2 at 2.03 and 1 at 2.06 Å), 3 Al at 2.77 Å, 1 V at 2.88 Å and 8 W (2 at 2.92, 5 at 2.96 and 1 at 2.97 Å)", "W1 and W2": "3 C at 2.09 to 2.13 Å, 3 Al at 2.75 to 2.76 Å, 4 V at 2.92 to 2.97 Å and 5 W at 2.95 to 2.97 Å", "Al1 and Al2": "4 W at 2.75 to 2.76 Å, 2 V at 2.77 Å and 6 Al at 2.91 to 2.99 Å [anticuboctahedron]", "C1": "2 V at 2.06 Å and 4 W at 2.09 Å [CV₂W₄ octahedron]", "C2": "2 V at 2.03 Å and 4 W (2 at 2.09 and 2 at 2.13 Å) [CV₂W₄ octahedron]"}, "lowest_mixture_of_other_formulas": [{"formula": "V6C5", "space_group": "P3_112", "share_of_atoms": 0.306, "formation_energy_eV_per_atom": -0.662, "structure_is_from": "the Materials Project"}, {"formula": "W3Al8", "space_group": "C2/m", "share_of_atoms": 0.277, "formation_energy_eV_per_atom": -0.2, "structure_is_by_analogy": true}, {"formula": "WC", "space_group": "P-6m2", "share_of_atoms": 0.222, "formation_energy_eV_per_atom": -0.177, "structure_is_from": "the Materials Project"}, {"formula": "W3Al", "space_group": "Pm-3n", "share_of_atoms": 0.196, "formation_energy_eV_per_atom": -0.082, "structure_is_by_analogy": true}], "energy_above_that_mixture_meV_per_atom": 102}, "structure": {"cell": {"a": 8.885, "b": 5.131, "c": 13.747, "beta": 102.44}, "sites": [["V", "8f", 0.0549, 0.0835, 0.9138], ["W", "8f", 0.1132, 0.4169, 0.0898], ["W", "8f", 0.2201, 0.4163, 0.4102], ["Al", "4e", 0, 0.5894, 0.25], ["Al", "8f", 0.1636, 0.0805, 0.2497], ["C", "4c", 0.25, 0.25, 0], ["C", "8f", 0.0806, 0.242, 0.5]], "relaxed_in": "r²SCAN", "before_relaxation": {"source": "a calculated one from the Open Quantum Materials Database", "space_group": "C2/c", "cell": {"a": 8.958, "b": 5.173, "c": 13.749, "beta": 102.56}, "sites": [["V", "8f", 0.0549, 0.0835, 0.914], ["W", "8f", 0.1132, 0.417, 0.0897], ["W", "8f", 0.22, 0.4165, 0.4103], ["Al", "4e", 0, 0.591, 0.25], ["Al", "8f", 0.1628, 0.0797, 0.2496], ["C", "4c", 0.25, 0.25, 0], ["C", "8f", 0.0807, 0.2422, 0.5]]}}, "notes_on_the_results": {"notes": ["Through its 3 C, V shares edges with 1 V and 2 W, and corners with 1 V (V–C–V 180°) and 8 W. Through its 3 C, each W shares edges with 1 V and 2 W, and corners with 4 V and 5 W (W–C–W 89 to 180°). That count leaves out Al.", "No lower state came from starting with parallel or opposed spins. The relaxation ended with a net 0.25 μB in its cell of 24 atoms, which counts as only a trace, so the final run had no spin."]}, "run_times": {"relaxation_and_ground_state": ["The learned potential PET-OMat, first guess at the structure, which DFT may not use (24 atoms): 12 s on 4 vCPUs (AMD EPYC).", "Our DFT code, r²SCAN single point, 11 runs: from 20 s (24 atoms, 120 k-points, light settings) to 76 s (24 atoms, 120 k-points, spin-polarised, light settings) on 16 vCPUs, summing to 7.2 min.", "Our DFT code, r²SCAN relaxation, 2 runs (24 atoms): 87 s (300 k-points, 4 steps) and 2.7 min (147 k-points, spin-polarised, 6 steps) on 16 vCPUs (Intel Xeon).", "Our DFT code, r²SCAN single point with band energies (24 atoms, 192 k-points, bands at 215 k-points): 39 s on 16 vCPUs (Intel Xeon).", "Our DFT code, r²SCAN single point with density of states (24 atoms, 72 k-points, 576-point k-mesh for the density of states): 31 s on 16 vCPUs (Intel Xeon).", "Our DFT code, r²SCAN+SOC single point with density of states (24 atoms, 72 k-points, 576-point k-mesh for the density of states): 1.9 min on 16 vCPUs (Intel Xeon).", "Together these used 3.9 vCPU-hours."]}}